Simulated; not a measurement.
{"formula": "CsNpTe2", "space_group": "P6_3/mmc", "property": "effective masses", "method": {"name": "r²SCAN+rVV10 without spin–orbit coupling or phonons, as the bare bands' conductivity masses, averaged over each edge's carriers at 300 K", "program": "Our DFT code and BoltzTraP2 26.3.1", "known_error": "We have no test on magnets or on f bands, whose masses depend strongly on the functional."}, "notes": ["A carrier's mass is the harmonic mean over directions.", "The distance to the next band is the least at one k-point, among the states within 0.1 eV of the edge.", "The masses are averaged over magnetic domains.", "A density-of-states mass is that of one band with both spins which would hold as many carriers.", "The moments are held in their order, which a real crystal may have lost at 300 K. Another order, even of nearly the same energy, can halve or double a heavy mass.", "In reality an actinide's 5f bands are much changed by spin–orbit coupling and by correlation, which are left out, so the figures for any edge that is made of them are only a rough guide.", "The remaining notes are on the crystal's structure and ground state.", "A partly filled 5f shell has several states in r²SCAN, and a calculation can end in one that is up to 0.1 eV per atom above the lowest, with another gap and another ranking of the magnetic orders.", "The ground state's moments on neptunium are the spins alone, without the orbital moments that spin–orbit coupling brings. The real moments on neptunium, and their order, may be quite different, or they may vanish.", "With moments on an open 5f shell, the gap in r²SCAN+rVV10 was typically one to two thirds of HSE06's in our tests, both without spin–orbit coupling, which may narrow them.", "With spin–orbit coupling a gap in r²SCAN+rVV10 is usually too narrow, so it needn't be nearer the real one than the gap without.", "r²SCAN+rVV10 can choose the wrong magnetic order, or give one to a crystal that really has none."], "caution": "Some of these results are doubtful; see the notes after them.", "values": {"electron_mass_mₑ": 0.45, "electron_masses_by_direction_mₑ": {"in the ab plane": 0.39, "along c": 0.64}, "electron_density_of_states_mass_mₑ": 0.71, "effective_density_of_conduction_states_at_300_K_per_cm3": 1.5e+19, "conduction_bottom_at": "M", "distance_to_the_next_conduction_band_of_its_spin_eV": 0.14, "distance_to_the_conduction_bottom_of_the_other_spin_eV": 0.43, "hole_mass_mₑ": 0.83, "hole_masses_by_direction_mₑ": {"in the ab plane": 0.61, "along c": 3.2}, "hole_density_of_states_mass_mₑ": 0.56, "effective_density_of_valence_states_at_300_K_per_cm3": 1e+19, "valence_top_at": "Γ", "distance_to_the_next_valence_band_of_its_spin_eV": 0.0, "distance_to_the_valence_top_of_the_other_spin_eV": 1.15}, "structure": {"cell": {"a": 4.619, "c": 17.724}, "sites": [["Cs", "2c", "1/3", "2/3", 0.25], ["Np", "2a", 0, 0, 0], ["Te", "4f", "1/3", "2/3", 0.5979]], "relaxed_in": "r²SCAN+rVV10", "starting_structure": "a calculated one from the Alexandria database"}, "ground_state": {"method": "r²SCAN+rVV10", "program": "our DFT code", "energy_above_hull_meV_per_atom": 0, "magnetic_order": "ferromagnetic", "kind_of_order_is_decided_in_this_method": false}, "repeats": [{"of": "a calculation of effective masses", "report": ["Carrier masses in VASP, on the structure that our DFT code relaxed: none. In r²SCAN+rVV10 VASP finds no gap of 0.05 eV or more, and so has no such values."]}], "notes_on_the_results": {"notes": ["Spin–orbit coupling, which is left out, takes much of r²SCAN+rVV10's gap, so the real masses may be far from these, and even several times lighter.", "The gap of these bands, 0.66 eV, is well under HSE06's, 1.43, so their edges may be other states than the real ones, or have other shapes.", "The remaining notes are on the crystal's structure and ground state.", "The magnetic order is undecided, since the lowest states are too close to rank with confidence.", "A distortion to a lower symmetry shifts atoms by up to 0.02 Å, which is averaged out in the structure that is given."]}, "run_times": {"this_property": ["Our DFT code, r²SCAN+rVV10 single point with band energies, 6 runs (8 atoms, 128 k-points, spin-polarised): from 55 s (bands at 43 k-points) to 99 s (bands at 320 k-points) on 16 vCPUs (AMD EPYC), summing to 7.8 min.", "BoltzTraP2, band interpolation and Boltzmann transport (8 atoms, 7 bands, 724 irreducible k-points): 15 s on 4 vCPUs (AMD EPYC).", "Together these used 2.1 vCPU-hours."]}}